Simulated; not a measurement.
{"formula": "PbIn2PaCl8", "space_group": "P2/m", "property": "electric field gradients and quadrupole couplings", "method": {"name": "r²SCAN+rVV10", "program": "dft", "known_error": "In our tests on 74 crystals, none a known magnet or with a U, 83 quadrupole couplings lay typically 10% from the measured ones, but small ones can be far off, and in four salts with nearly degenerate d orbitals Fe's Mössbauer splittings were mostly 1.6 to 3 times too large."}, "notes": ["The gradients are for atoms at rest. Vzz is the tensor's principal value of largest size. A coupling is the size of eQVzz/h, for the isotope's tabulated quadrupole moment Q (Stone, IAEA, INDC(NDS)-0833, 2021). A site's number counts its element's sites in the structure's order.", "Spin–orbit coupling is left out, which can move the gradients at and beside Pb, In and Pa. In our tests it moved some heavy elements' by next to nothing, and Bi's in Bi₂Se₃ by over half.", "We haven't compared a gradient at Pb with measurement, so the known error doesn't cover it.", "The gradients are those of the magnetic state, whose order, uneven filling of the orbitals or slight distortion can give a site a gradient or an asymmetry that the structure's symmetry forbids. Where it makes a site's atoms differ, the largest is given. An NQR line leaves out the hyperfine field of that order, which would split it.", "The remaining notes are on the crystal's structure and ground state.", "Few compounds of Pa have been made, so a missing competing phase is likelier than usual.", "A partly filled 5f shell has several states in r²SCAN, and a calculation can end in one that is up to 0.1 eV per atom above the lowest, with another gap and another ranking of the magnetic orders.", "r²SCAN puts the filled 5f levels of protactinium too high and the empty ones too low, so the real gap may be much wider than r²SCAN's, as it was by 1.5 to 2 eV in our tests of three dioxides.", "The ground state's two gaps alone don't show whether spin–orbit coupling has inverted the bands.", "With spin–orbit coupling a gap in r²SCAN+rVV10 is usually too narrow, unless the bands are inverted, so it needn't be nearer the real one than the gap without.", "r²SCAN+rVV10 can choose the wrong magnetic order, or give one to a crystal that really has none."], "caution": "The crystal's structure or ground state is in some doubt; see the notes after the results.", "structure": {"cell": {"a": 7.555, "b": 8.832, "c": 5.81, "beta": 102.01}, "sites": [["Pb", "1a", 0, 0, 0], ["In", "2l", 0.5, 0.2411, 0.5], ["Pa", "1b", 0, 0.5, 0], ["Cl", "2m", 0.2292, 0, 0.4547], ["Cl", "2n", 0.199, 0.5, 0.4239], ["Cl", "4o", 0.2195, 0.2711, 0.9301]], "relaxed_in": "r²SCAN+rVV10", "starting_structure": "a calculated one from the Alexandria database"}, "values": {"sites": {"Pb": {"Vzz_1e21_V_per_m2": -23.8, "asymmetry": 0.66}, "In": {"Vzz_1e21_V_per_m2": 7.79, "asymmetry": 0.25, "isotope": "115In", "quadrupole_coupling_size_MHz": 145, "highest_NQR_line_MHz": 24.1}, "Pa": {"Vzz_1e21_V_per_m2": null}, "Cl1": {"Vzz_1e21_V_per_m2": 4.43, "asymmetry": 0.15, "Vzz_axis": "at 13° to its shortest bond (to Pb)", "isotope": "35Cl", "quadrupole_coupling_size_MHz": 8.75, "highest_NQR_line_MHz": 4.39}, "Cl2": {"Vzz_1e21_V_per_m2": 2.78, "asymmetry": 0.53, "Vzz_axis": "towards a neighbouring Pa", "isotope": "35Cl", "quadrupole_coupling_size_MHz": 5.49, "highest_NQR_line_MHz": 2.87}, "Cl3": {"Vzz_1e21_V_per_m2": -4.7, "asymmetry": 0.51, "Vzz_axis": "at 85° to its shortest bond (to Pa)", "isotope": "35Cl", "quadrupole_coupling_size_MHz": 9.28, "highest_NQR_line_MHz": 4.84}}}, "ground_state": {"method": "r²SCAN+rVV10", "program": "dft", "energy_above_hull_meV_per_atom": 68, "magnetic_order": "ferromagnetic", "kind_of_order_is_decided_in_this_method": false}, "notes_on_the_results": {"notes": ["In 10²¹ V/m², Vzz comes out as +31.5 (asymmetry 0.60) at Pa. That isn't given as a value, since the f shell may be partly filled, and this calculation can't be relied on for which of its orbitals are filled.", "By Löwdin's projections, Cl1's p orbital along the axis of Vzz holds 1.76 electrons, and the two across it 1.85 each on average; Cl2's p orbital along the axis of Vzz holds 1.72 electrons, and the two across it 1.80 each on average; Cl3's p orbital along the axis of Vzz holds 1.85 electrons, and the two across it 1.76 each on average. These counts move charge from anions to cations, so they compare only between sites with like neighbours, and to about 0.03 electron. In our tests an imbalance of under 0.2 electron followed the gradient poorly.", "The remaining notes are on the crystal's structure and ground state.", "The crystal's relaxation moved far from the starting structure.", "The ground state's moments on protactinium are the spins alone, without the orbital moments that spin–orbit coupling brings. The real moments on protactinium, and their order, may be quite different, or they may vanish.", "The magnetic order is undecided, since the lowest states are too close to rank with confidence."]}, "run_times": {"this_property": ["r²SCAN+rVV10 single point with electric field gradients (12 atoms, 126 k-points, spin-polarised): 60 s on 16 vCPUs (Intel Xeon).", "r²SCAN+rVV10 single point (12 atoms, 126 k-points, spin-polarised): 56 s on 16 vCPUs (Intel Xeon).", "Together these used 31 vCPU-minutes."]}}